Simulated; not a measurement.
{"formula": "TaCuAu", "space_group": "P-6m2", "property": "plasma frequency and Fermi velocity", "method": {"name": "r²SCAN", "program": "The DFT code and BoltzTraP2 26.3.1", "known_error": "In our tests on 28 metals, its plasma frequencies missed the measured ones by 13% in the median and were mostly too high, most of all in the magnets Fe and FeSn, at 1.7 and 2.6 times the measured."}, "notes": ["BoltzTraP2 interpolated the bands from 351 irreducible k-points. The sums over the Fermi surface are at 300 K, without spin–orbit coupling. The plasma frequency is Drude's, unscreened. All electrons are taken to have one mean free path λ, which isn't calculated. Correlations that make electrons heavier are left out."], "structure": {"cell": {"a": 4.434, "c": 2.706}, "sites": [["Ta", "1a", 0, 0, 0], ["Cu", "1d", "1/3", "2/3", 0.5], ["Au", "1f", "2/3", "1/3", 0.5]], "relaxed_in": "r²SCAN", "starting_structure": "a calculated one from the Alexandria database"}, "values": {"plasma_frequency_eV": 4.91, "rms_fermi_velocity_1e5_m_per_s": 6.8, "resistivity_times_mean_free_path_1e-16_ohm_m2": 15.0, "lowest_plasma_frequency_eV": 3.08, "highest_plasma_frequency_eV": 7.3, "resistivity_times_mean_free_path_along_best_axis_1e-16_ohm_m2": 7.71, "resistivity_times_mean_free_path_along_worst_axis_1e-16_ohm_m2": 28.4}, "ground_state": {"method": "r²SCAN", "program": "dft", "energy_above_hull_meV_per_atom": 85, "magnetic_order": "none"}, "notes_on_the_results": {"notes": ["The plasma frequency is 3.08 eV in the ab plane and 7.30 along c, with a root mean square of 4.91. On their own k-mesh, these sums have 0.31 states per eV and atom at the Fermi level.", "The resistivity times λ is 28.4 × 10⁻¹⁶ Ω m² in the ab plane and 7.71 along c, with a harmonic mean of 15.0."]}, "run_times": {"this_property": ["r²SCAN single point with band energies, 3 runs (3 atoms, 1,215 k-points): from 7 s (bands at 351 k-points) to 19 s (bands at 320 k-points) on 4 vCPUs, summing to 37 s.", "BoltzTraP2, band interpolation and Boltzmann transport, 2 runs (3 atoms, 4 bands): 8 s (144 irreducible k-points) and 8 s (351 irreducible k-points) on 4 vCPUs (AMD EPYC).", "Together these used 3.5 vCPU-minutes."]}}